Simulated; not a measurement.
{"formula": "CaMg4Cu2", "space_group": "Cmmm", "property": "electric field gradients and quadrupole couplings", "method": {"name": "r²SCAN", "program": "dft", "known_error": "In our tests on 74 crystals, 83 quadrupole couplings of various elements lay typically 10% from the measured ones, and within 25% four times in five, though small ones can be far off."}, "notes": ["The gradients are for atoms at rest. Vzz is the tensor's principal value of largest size. A coupling is the size of eQVzz/h, for the isotope's tabulated quadrupole moment Q (Stone, IAEA, INDC(NDS)-0833, 2021). A site's number counts its element's sites in the structure's order."], "caution": "Some of these results are doubtful; see the notes after them.", "values": {"sites": {"Ca": {"Vzz_1e21_V_per_m2": 1.2, "asymmetry": 0.14, "isotope": "43Ca", "quadrupole_coupling_size_MHz": 1.19, "highest_NQR_line_MHz": 0.254}, "Mg1": {"Vzz_1e21_V_per_m2": -0.62, "asymmetry": 0.87, "isotope": "25Mg", "quadrupole_coupling_size_MHz": 2.96, "highest_NQR_line_MHz": 0.801}, "Mg2": {"Vzz_1e21_V_per_m2": -0.63, "asymmetry": 0.59, "isotope": "25Mg", "quadrupole_coupling_size_MHz": 3.05, "highest_NQR_line_MHz": 0.865}, "Cu": {"Vzz_1e21_V_per_m2": -1.9, "asymmetry": 0.03, "Vzz_axis": "along b (towards a neighbouring Cu)", "isotope": "63Cu", "quadrupole_coupling_size_MHz": 10.1, "highest_NQR_line_MHz": 5.05}}}, "structure": {"cell": {"a": 4.256, "b": 16.016, "c": 4.327}, "sites": [["Ca", "2a", 0, 0, 0], ["Mg", "4i", 0, 0.3256, 0], ["Mg", "4j", 0, 0.1754, 0.5], ["Cu", "4j", 0, 0.4261, 0.5]], "relaxed_in": "r²SCAN", "starting_structure": "a calculated one from the Alexandria database"}, "ground_state": {"method": "r²SCAN", "program": "dft", "energy_above_hull_meV_per_atom": 78, "magnetic_order": "none"}, "notes_on_the_results": {"notes": ["By Löwdin's projections, Cu's d orbitals hold 9.84 electrons, and dxy + dx²−y² − (dxz + dyz)/2 − dz² is +0.01, with z along the axis of Vzz. These counts move charge from anions to cations, so they compare only between sites with like neighbours, and to about 0.03 electron. A positive imbalance makes Vzz more positive, but uneven p orbitals, which aren't counted, often outweigh it.", "At Ca, Mg1 and Mg2, a coarser mesh of k-points may change the gradient by up to a quarter, or by 0.04 × 10²¹ V/m² where it is small.", "Where the asymmetry is near 1, Vzz's sign and axis say little."]}, "run_times": {"this_property": ["r²SCAN single point with electric field gradients, 2 runs (7 atoms): 11 s (1,350 k-points) and 28 s (2,880 k-points) on 16 vCPUs (Intel Xeon).", "r²SCAN single point (7 atoms, 576 k-points): 18 s on 4 vCPUs (Intel Xeon).", "Together these used 12 vCPU-minutes."]}}